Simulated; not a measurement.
{"material": "amorphous SiO₂/largely crystalline HfO₂ with an oxide layer of 75% Ac and 25% Eu", "family": "dipole layers between amorphous silica and largely crystalline hafnia", "design": {"dopant": "Eu", "codopant": "Ac", "share": 75}, "added_cations_1e14_per_cm2": {"Ac": 5.44, "Eu": 1.81}, "method": "Learned potentials made this structure. NEP89 quenched the two films, and PET-MAD relaxed them, and then, with every mass set to 25 u, melted the middle of the stack at 5000 K, held it at 3200 K for 4.5 ps, cooled it to 1400 K in 9 ps and then to 100 K, and relaxed it. r²SCAN in VASP at 420 eV (PAW, Γ point, dipole correction) then relaxed it for up to 12 steps, towards 0.12 eV/Å. Atoms tagged 0 stayed where the potentials put them, and those tagged 2 moved as one body. A threshold shift is the vacuum step of a blank, which is the same stack with a layer of HfO₂, less this stack's. The learned potential is poor for open 4f shells, so it melted Y in place of Eu, and only the DFT relaxation tells the two apart. There Eu is trivalent, with its 4f electrons held in the core, so their levels are left out of the gap. Our DFT code has no PAW file of Eu, Gd or Yb with 4f in the core, so VASP calculated these cells. The undoped ones are our DFT code's.", "check_against_measurements": "This method missed its check: for six elements, differences between mean shifts were 0.32 V off, where 0.25 was allowed and predicting no change gives 0.44. That supports a large change's direction, and not its size. The other quantities are unchecked. No measured shift was compared for Ac. No measured shift was compared for Eu.", "limits": "There is no silicon channel, gate metal or fixed charge, and the layer was put at the interface by hand. The potentials have no explicit long-range electrostatics. PET-MAD's energies favour large dipoles more than r²SCAN's do, so it probably exaggerates differences between layers. The slab's free faces can set its gap. The melt's height is fixed by an assumed volume for each oxide, which the added thickness mostly repeats.", "note": "This is one small glass. Its step scatters from glass to glass by 0.6 to 1.2 V, depending on the layer, so only the mean of many is a prediction. A state's shares are of its weight inside VASP's PAW spheres, and another division would give other shares.", "zero_of_the_shifts": "The blank only adds HfO₂ to HfO₂, which should shift nothing, yet its vacuum step lies 0.26 ± 0.05 V from that of the stack with no layer, for an unknown cause. So the zero of these shifts is unsure by about that much, and those from the blank were mostly more negative than the measured ones.", "threshold_shift_of_all_cells_V": {"mean": -0.591, "standard_error": 0.068, "cells": 127, "mean_from_the_stack_with_no_layer": -0.326}, "r2SCAN": {"vacuum_step_hafnia_less_silica_eV": -0.628, "slab_gap_eV": 4.067, "highest_filled_state_shares": {"Si": 0.0, "O": 0.92, "Hf": 0.03, "Ac": 0.03, "Eu": 0.01}, "lowest_empty_state_shares": {"Si": 0.05, "O": 0.32, "Hf": 0.36, "Ac": 0.23, "Eu": 0.03}, "threshold_shift_V": -1.464, "largest_force_left_eV_per_angstrom": 0.1, "dopants": {"Ac": {"effective_coordination_number": 5.61, "oxygen_bond_angstrom": 2.532, "share_of_its_oxygens_on_Si": 0.29, "share_of_its_oxygens_on_Hf": 0.71}, "Eu": {"effective_coordination_number": 5.58, "oxygen_bond_angstrom": 2.279, "share_of_its_oxygens_on_Si": 0.42, "share_of_its_oxygens_on_Hf": 0.58}}, "Si_O_Si_bridges": 43, "oxygens_on_one_Si": 10, "O_O_bonds": 0}, "structure_from_the_learned_potentials": {"cell_angstrom": [10.5, 10.5, 30.0], "elements": "Si O Si Si Si O O O O Si O O Si O O O O O Si O O Si O O Si Si O Si O Si O O O O Si O O Si O Si O O O Si Si O Si Si Si O Si O O O Si O O O O O O O O Si O O O O O Si O O O Hf Hf Hf Hf Hf Hf O Hf O Hf O O O O O Hf Hf O O O O Hf O O O Hf O O O O O Hf O O O O Hf Hf Hf Hf O O O O O O O O Hf O Hf O O O Hf O O O O Hf O O O O Hf O Hf O O Hf O O O Ac O O O O Ac O O Ac Eu Ac O O O Ac Ac Eu O", "tags": "11110110001110111110001100100110001001000111100100111100011001000011011112122121111121212221122221111212121121221211221111211221112211222222122211111111111111111111", "positions_angstrom": [[9.444, 7.793, 12.2], [4.461, 10.191, 10.712], [6.568, 8.166, 12.02], [2.336, 7.356, 9.709], [8.864, 7.868, 6.583], [10.309, 1.826, 12.121], [2.145, 2.316, 13.094], [5.533, 2.681, 6.92], [7.373, 4.471, 6.28], [2.384, 2.802, 9.136], [2.109, 7.178, 13.28], [9.181, 3.693, 10.538], [5.515, 5.459, 11.931], [10.433, 10.126, 8.811], [2.584, 8.501, 10.803], [8.794, 1.171, 10.058], [9.375, 8.033, 10.587], [3.514, 1.908, 9.886], [8.118, 7.5, 9.654], [9.747, 3.645, 5.631], [7.304, 3.575, 8.724], [9.928, 2.061, 6.012], [5.401, 7.054, 12.354], [1.563, 6.272, 10.64], [4.35, 5.27, 9.04], [6.373, 3.944, 7.431], [0.305, 3.774, 14.562], [0.784, 9.171, 7.799], [3.167, 4.187, 8.921], [1.756, 3.711, 13.878], [4.52, 4.616, 12.865], [6.188, 0.344, 5.902], [8.029, 0.079, 7.747], [1.421, 7.861, 8.484], [1.357, 1.838, 11.715], [2.064, 2.247, 7.672], [4.922, 0.519, 8.254], [3.132, 9.804, 11.52], [10.311, 8.581, 6.662], [8.949, 4.845, 6.413], [3.718, 6.763, 9.12], [6.373, 4.97, 15.36], [7.92, 7.586, 12.734], [8.533, 4.481, 9.286], [4.824, 0.974, 9.779], [1.906, 10.106, 7.116], [2.13, 1.106, 6.539], [8.983, 2.23, 11.269], [5.07, 1.144, 6.754], [5.334, 5.141, 7.772], [5.021, 10.178, 13.717], [6.207, 9.536, 12.773], [6.03, 1.744, 10.429], [8.017, 5.908, 9.856], [7.746, 10.481, 6.141], [3.649, 1.097, 5.956], [9.071, 6.394, 5.908], [5.196, 5.08, 10.396], [6.942, 4.821, 12.261], [9.815, 1.931, 7.64], [0.899, 1.515, 5.541], [1.922, 0.355, 11.474], [9.45, 4.824, 7.97], [9.256, 0.728, 8.579], [8.181, 7.773, 8.068], [7.981, 8.925, 5.701], [2.812, 4.01, 15.087], [7.934, 2.351, 12.49], [8.751, 1.072, 5.424], [1.334, 6.182, 12.238], [6.826, 8.189, 10.414], [1.297, 2.75, 10.338], [1.662, 8.963, 20.745], [7.02, 8.977, 24.147], [3.506, 4.74, 20.399], [8.77, 6.392, 23.048], [5.268, 1.141, 23.045], [1.684, 2.291, 19.235], [5.268, 6.39, 23.049], [9.247, 9.852, 16.577], [6.853, 4.873, 20.363], [6.629, 8.482, 19.196], [7.162, 4.133, 17.055], [8.107, 2.789, 15.854], [1.767, 10.272, 24.516], [1.784, 3.686, 20.785], [0.023, 4.984, 22.569], [3.335, 3.429, 18.769], [0.019, 8.979, 24.148], [1.768, 6.391, 23.052], [0.016, 10.233, 22.564], [1.783, 1.002, 20.906], [4.966, 7.279, 16.779], [3.517, 10.228, 22.561], [0.019, 3.727, 24.15], [7.02, 2.254, 22.758], [1.766, 2.577, 24.573], [5.206, 3.647, 20.69], [1.927, 7.557, 19.338], [8.769, 0.8, 20.972], [9.007, 8.893, 20.027], [8.77, 7.828, 24.575], [1.693, 9.997, 15.529], [5.268, 10.269, 24.518], [7.22, 10.094, 20.303], [0.02, 7.51, 22.758], [8.841, 5.25, 16.679], [8.74, 5.68, 20.755], [8.767, 10.27, 24.522], [3.377, 10.203, 20.435], [8.77, 1.142, 23.047], [3.519, 8.977, 24.146], [10.451, 10.151, 20.492], [1.769, 7.831, 24.576], [6.941, 0.604, 18.628], [1.41, 1.971, 17.026], [7.021, 10.227, 22.562], [3.518, 7.503, 22.76], [3.754, 8.6, 19.313], [5.279, 0.524, 20.804], [5.015, 1.3, 13.663], [5.165, 7.211, 18.7], [0.018, 2.261, 22.755], [0.506, 10.5, 17.138], [0.304, 6.305, 18.835], [7.02, 7.504, 22.758], [8.766, 5.019, 24.519], [1.044, 8.405, 14.513], [0.127, 0.863, 18.923], [0.098, 3.636, 18.932], [5.269, 2.577, 24.572], [3.515, 4.976, 22.566], [0.154, 4.971, 20.422], [3.301, 0.842, 18.759], [7.016, 4.978, 22.564], [3.518, 2.254, 22.758], [5.267, 5.018, 24.522], [3.518, 3.726, 24.149], [8.77, 2.578, 24.575], [1.766, 1.143, 23.044], [7.209, 3.418, 18.996], [5.269, 7.828, 24.572], [7.019, 3.725, 24.147], [1.769, 5.02, 24.528], [10.205, 6.358, 12.512], [6.736, 5.833, 18.483], [0.654, 4.68, 16.85], [10.199, 8.878, 13.109], [5.253, 6.204, 20.749], [1.787, 6.222, 20.932], [1.742, 4.703, 12.616], [8.816, 7.557, 18.016], [0.491, 7.08, 15.743], [0.836, 8.858, 18.195], [3.495, 1.621, 15.941], [5.814, 2.718, 12.241], [4.42, 6.107, 14.929], [5.542, 2.478, 16.893], [3.597, 9.587, 13.086], [3.311, 6.099, 18.807], [7.217, 0.632, 16.296], [8.52, 4.456, 14.04], [5.302, 2.134, 19.114], [5.209, 9.876, 15.273]]}, "structure_after_r2SCAN": {"cell_angstrom": [10.5, 10.5, 30.0], "elements": "Si O Si Si Si O O O O Si O O Si O O O O O Si O O Si O O Si Si O Si O Si O O O O Si O O Si O Si O O O Si Si O Si Si Si O Si O O O Si O O O O O O O O Si O O O O O Si O O O Hf Hf Hf Hf Hf Hf O Hf O Hf O O O O O Hf Hf O O O O Hf O O O Hf O O O O O Hf O O O O Hf Hf Hf Hf O O O O O O O O Hf O Hf O O O Hf O O O O Hf O O O O Hf O Hf O O Hf O O O Ac O O O O Ac O O Ac Eu Ac O O O Ac Ac Eu O", "tags": "11110110001110111110001100100110001001000111100100111100011001000011011112122121111121212221122221111212121121221211221111211221112211222222122211111111111111111111", "positions_angstrom": [[9.433, 7.736, 12.182], [4.365, 10.11, 10.634], [6.535, 8.18, 11.995], [2.299, 7.278, 9.71], [8.864, 7.868, 6.583], [10.223, 1.708, 12.026], [2.061, 2.126, 12.985], [5.533, 2.681, 6.92], [7.373, 4.471, 6.28], [2.384, 2.802, 9.136], [2.1, 6.978, 13.228], [9.159, 3.681, 10.535], [5.44, 5.497, 11.916], [10.433, 10.126, 8.811], [2.51, 8.372, 10.844], [8.718, 1.176, 10.013], [9.387, 8.018, 10.571], [3.526, 1.925, 9.905], [8.112, 7.513, 9.657], [9.747, 3.645, 5.631], [7.304, 3.575, 8.724], [9.928, 2.061, 6.012], [5.339, 7.095, 12.241], [1.561, 6.12, 10.589], [4.35, 5.27, 9.04], [6.373, 3.944, 7.431], [0.122, 3.429, 14.468], [0.784, 9.171, 7.799], [3.167, 4.187, 8.921], [1.585, 3.456, 13.823], [4.355, 4.672, 12.762], [6.188, 0.344, 5.902], [8.029, 0.079, 7.747], [1.421, 7.861, 8.484], [1.262, 1.711, 11.609], [2.064, 2.247, 7.672], [4.922, 0.519, 8.254], [3.043, 9.727, 11.46], [10.311, 8.581, 6.662], [8.949, 4.845, 6.413], [3.718, 6.763, 9.12], [6.166, 4.575, 15.353], [7.893, 7.601, 12.708], [8.526, 4.489, 9.296], [4.795, 0.925, 9.788], [1.906, 10.106, 7.116], [2.13, 1.106, 6.539], [8.898, 2.213, 11.246], [5.07, 1.144, 6.754], [5.334, 5.141, 7.772], [4.895, 10.128, 13.668], [6.138, 9.529, 12.772], [6.027, 1.645, 10.438], [7.998, 5.915, 9.85], [7.746, 10.481, 6.141], [3.649, 1.097, 5.956], [9.071, 6.394, 5.908], [5.213, 5.056, 10.373], [6.84, 4.852, 12.326], [9.815, 1.931, 7.64], [0.899, 1.515, 5.541], [1.819, 0.249, 11.274], [9.45, 4.824, 7.97], [9.256, 0.728, 8.579], [8.181, 7.773, 8.068], [7.981, 8.925, 5.701], [2.619, 3.693, 15.066], [7.844, 2.352, 12.449], [8.751, 1.072, 5.424], [1.285, 6.01, 12.19], [6.84, 8.247, 10.392], [1.246, 2.69, 10.273], [1.439, 8.506, 20.706], [6.792, 8.486, 24.081], [3.278, 4.306, 20.319], [8.542, 5.902, 22.982], [5.04, 0.65, 22.98], [1.462, 1.848, 19.209], [5.04, 5.9, 22.983], [9.187, 9.428, 16.422], [6.63, 4.472, 20.316], [6.397, 8.025, 19.249], [6.973, 3.77, 17.05], [8.078, 2.522, 15.938], [1.539, 9.781, 24.45], [1.575, 3.241, 20.731], [-0.205, 4.493, 22.503], [3.096, 3.003, 18.694], [-0.209, 8.489, 24.082], [1.54, 5.9, 22.986], [-0.212, 9.743, 22.498], [1.562, 0.544, 20.869], [4.866, 7.026, 16.766], [3.289, 9.738, 22.496], [-0.209, 3.236, 24.084], [6.792, 1.763, 22.692], [1.538, 2.087, 24.507], [4.983, 3.252, 20.636], [1.701, 7.107, 19.303], [8.57, 0.347, 20.93], [8.785, 8.455, 20.017], [8.542, 7.338, 24.509], [1.69, 9.565, 15.629], [5.04, 9.779, 24.452], [7.022, 9.63, 20.274], [-0.208, 7.019, 22.692], [8.622, 5.012, 16.663], [8.521, 5.249, 20.73], [8.539, 9.779, 24.456], [3.148, 9.751, 20.384], [8.542, 0.651, 22.981], [3.291, 8.486, 24.08], [10.238, 9.692, 20.439], [1.541, 7.34, 24.51], [6.804, 0.138, 18.601], [1.185, 1.559, 17.007], [6.793, 9.736, 22.496], [3.29, 7.012, 22.694], [3.509, 8.163, 19.271], [5.055, 0.045, 20.773], [4.856, 1.244, 13.615], [4.945, 6.822, 18.669], [-0.21, 1.771, 22.689], [0.382, 10.071, 17.124], [0.092, 5.849, 18.804], [6.792, 7.013, 22.693], [8.538, 4.529, 24.453], [0.997, 8.086, 14.516], [-0.069, 0.411, 18.888], [-0.14, 3.171, 18.924], [5.041, 2.087, 24.506], [3.287, 4.486, 22.5], [-0.079, 4.521, 20.367], [3.065, 0.4, 18.73], [6.788, 4.487, 22.498], [3.29, 1.764, 22.692], [5.039, 4.528, 24.456], [3.289, 3.235, 24.083], [8.542, 2.087, 24.509], [1.538, 0.652, 22.978], [7.069, 3.037, 19.002], [5.041, 7.338, 24.506], [6.791, 3.235, 24.081], [1.541, 4.53, 24.463], [10.16, 6.274, 12.429], [6.458, 5.402, 18.446], [0.458, 4.205, 16.828], [10.224, 8.757, 13.129], [4.999, 5.774, 20.718], [1.578, 5.76, 20.876], [1.573, 4.513, 12.608], [8.617, 7.166, 17.963], [0.488, 6.636, 15.618], [0.59, 8.41, 18.199], [3.343, 1.286, 15.97], [5.666, 2.718, 12.236], [4.164, 5.747, 15.006], [5.465, 2.152, 16.877], [3.48, 9.556, 13.024], [3.099, 5.676, 18.721], [7.18, 0.348, 16.244], [8.387, 4.35, 14.11], [5.147, 1.689, 19.093], [5.036, 9.81, 15.228]]}, "run_times": ["melt and quench of 2 cells with the learned potential PET-MAD, 64 runs (164 atoms): 3,180 to 7,196 s each on 4 vCPUs (AMD EPYC).", "r²SCAN relaxation in VASP, 128 runs (164 atoms): 1,221 to 12,076 s each on 16 vCPUs (AMD EPYC, Intel Xeon).", "HSE06 single point in VASP, 4 runs (164 atoms): 1,514 to 2,201 s each on 16 vCPUs (AMD EPYC)."]}